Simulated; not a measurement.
{"what": "Modifying a surface, as before an etch: added HCl, on Ge(110), with one H on each top Ge atom", "coverage": "1 HCl molecule in the cell, which is 0.7 per nm², or 1/6 for each (1×1) cell of the unreconstructed face", "series": "The coverage changes, through 1, 2, 3, 4 and 6 in the cell.", "method": "Plane-wave PAW DFT in our DFT code, with a smooth cutoff centred on 570 eV, a Γ-centred 3×3 mesh, a dipole correction, and Gaussian smearing of 0.02 eV, extrapolated to zero. Slabs and gases were relaxed in r²SCAN+rVV10. RPBE, rev-vdW-DF2 and HSE06 are single points on the r²SCAN+rVV10 structures and lattice, and of those only rev-vdW-DF2 has dispersion. The cell keeps the untreated lattice, so a modified layer can be strained. Energies have no zero-point, thermal or spin–orbit terms, and none is a barrier. Each slab's energy had a search for lower electronic states, spin-polarised ones included (a lighter one in HSE06). Each gas is the lowest of a few shapes, in each functional's own lowest spin, which needn't be the measured ground state.", "starting_surface": "Ge₆₀H₂₄, over 135.8 Å². The slab was cut from the bulk crystal, with 5 atomic layers and an H-capped back. The lowest layer and its H are held.", "search": "Basin hopping with short anneals, on the learned potentials PET-MAD-XS and PET-MAD-S (1.6), which have no spin, tried 4,246 structures, with the added atoms on the surface, in its bonds and beneath it. The lowest structures on like materials and with other added elements were also tried here, first on a learned potential. The surface's own atoms could move, but none was added or lost. A structure didn't count if a molecule had come off (but for a hydride that hydrogen bonds hold), if two like added atoms had bonded, if one lay among the held atoms, or if it stood over 6 Å above the starting top. DFT calculated 14 of them and relaxed 7, with PET-MAD-S choosing the optimiser's steps. The lowest in this cell needn't be the real surface's form, nor one that it can reach.", "known_errors": "This kind's check against measurements passed for structures, and missed for energies and levels. In r²SCAN+rVV10, 25 bond lengths of adatoms on metals, Si and Ge were off by a mean 1.3% (0.03 Å), and the commonest site was right in all 30 layers, though for I on Ni(100) the lowest structure was a rebuilt one, and not the measured overlayer. It overbound H, O, Cl and I on metals by a mean 12% of the bond to the free atom (0.41 eV in 14 cases, against a mark of 8%), and by 28% in the four with a halogen. On those 14, rev-vdW-DF2 erred by 12% and RPBE by 5%. They take the lowest calculated coverage, which can be below the measured one. In r²SCAN+rVV10, eight changes of a work function, ionisation energy or electron affinity were off by a mean 38% (0.51 eV, against a mark of 25%), and 11 of 12 measured signs were right. The largest error was 87% (2.6 eV), for O on diamond, where the search found a rebuilt layer that the real surface needn't have. No binding energy was checked on a semiconductor. Against nine measured enthalpies of reactions among main-group gases, the bare electronic energies were off by a mean 2% (0.16 eV) in r²SCAN+rVV10, 8% in RPBE, 5% in rev-vdW-DF2 and 2% in HSE06. Against four of tungsten's fluorides, which also lack spin–orbit coupling, r²SCAN+rVV10 overbound by a mean 7% (0.9 eV). Removal energies haven't been checked against measurements, and aren't etch rates. They can jump by several eV between coverages, with how well the hole heals. Of about 1,600 whose remaining atoms another calculation also reached, a fifth were over 10% lower with the rest in its lowest known form. RPBE's removal energies can be far below the others'. In one test each on Si, TiN and HfO₂, relaxing the slabs in RPBE at its own volume raised them by 1, 5 and 19% (up to 0.65 eV), which closed under a fifth of that difference. A second search, twice as hard and from another seed, ended over 0.05 eV a cell above or below the first in 3 of 78 plain overlayers, and in 33 of 76 rebuilt layers. Those 33 differed by a median 3% of the mean reaction energy (0.04 eV), and four by over 10%. On the same structures and one k-point, VASP differed from our DFT code by a mean 0.7% in both 173 reaction energies (0.01 eV) and 100 removal energies (0.03 eV). Lower structures can still have been missed. A rebuilt layer's shift of levels depends on the structure that its search ended in, which all the methods share. In 76 such layers a second search moved it by a mean 22% (0.24 eV) in r²SCAN+rVV10, and by up to 2 eV, with a change of sign. It moved 78 plain overlayers' shifts by a mean 4%, and seven of those by 0.05 to 0.5 eV.", "lowest_structure_in_r²SCAN+rVV10": "Back bonds broken in the cell: 1. Added atoms that lie beneath a neighbour: 0. Atoms other than H, N, O, S and halogens that lie over 1.2 Å from the starting places that they best match: 1 Ge (up to 1.5 Å). Still whole: 0 of the 1 HCl.", "reaction_energies_eV (negative is downhill)": [{"reaction": "HCl(g) → HCl(surface, split or whole)", "mean_from_the_starting_surface": {"r²SCAN+rVV10": -0.17, "RPBE": 0.23, "rev-vdW-DF2": -0.15, "HSE06": 0.08}, "methods_on_its_sign": "they disagree, though the two with dispersion agree"}], "taking_off_an_atom": {"about": "The energy to take one atom of the surface into the gas, alone or with ligands from within 5 Å. PET-MAD-S ranked up to 12 unlike atoms that have enough within that reach, mostly with only their own and the nearest others, and DFT relaxed what the easiest of those left behind. That had no further search, so each value is an upper bound on its reaction's energy in this cell. A lone atom was taken from a modified site. Bonds and moves are net changes, since a like atom can drop into the hole. Only these products were tried.", "from_this_surface": [{"leaves_as": "GeCl(g)", "its_unpaired_electrons_in_r²SCAN+rVV10": 1, "energy_eV": {"r²SCAN+rVV10": 4.41, "RPBE": 2.92, "rev-vdW-DF2": 3.81, "HSE06": 3.94}, "methods_on_the_sign": "they agree", "bonds_cut": {"Ge–Ge": 3, "Ge–H": 1, "Ge–Cl": 1}, "net_bonds_gained_by_the_rest": {"Ge–Ge": 1, "Ge–H": 1}, "its_ligands": "It had none of its 1 ligand, and took 1 from other atoms.", "atoms_tried": 7, "largest_move_of_the_rest_Å": 2.24, "with_the_rest_in_its_lowest_known_form": {"about": "Another calculation reached a lower structure of the remaining atoms, by taking GeHF₂ off the surface with added HF (2 in the cell), in another structure of that surface. Getting there from this one may take several hops, which weren't calculated.", "energy_eV": {"r²SCAN+rVV10": 3.59, "RPBE": 2.61, "rev-vdW-DF2": 3.27, "HSE06": 3.2}}}], "from_the_starting_surface": [{"leaves_as": "GeH(g)", "its_unpaired_electrons_in_r²SCAN+rVV10": 1, "energy_eV": {"r²SCAN+rVV10": 5.27, "RPBE": 4.0, "rev-vdW-DF2": 4.51, "HSE06": 5.09}, "methods_on_the_sign": "they agree", "bonds_cut": {"Ge–Ge": 3}, "net_bonds_gained_by_the_rest": {"Ge–Ge": 2}, "its_ligands": "It had 1 of its 1 ligand already.", "atoms_tried": 2, "largest_move_of_the_rest_Å": 1.29, "doubts": ["Some of these results are doubtful; see the notes after them."], "notes_on_the_results": {"doubts": ["It has little or no gap in r²SCAN+rVV10, and the mesh was chosen for a slab with one."]}}]}, "the_modified_layer": {"about": "All in r²SCAN+rVV10, as means over each group. For the surface's own atoms, two numbers are the values before and after the modification. Bonds are judged by distance. A back bond joins two of the starting surface's atoms, other than H and terminal groups, and counts as broken once it's 25% longer or another atom has gone into it. ICOHP (more negative for a stronger covalent bond, and not a bond energy) and the bond order ICOBI come from our DFT code's own, still provisional projection, and compare only between bonds of the same elements. Bader's charges are left out where their basins are in doubt. Löwdin's depend on the projection, and show only trends.", "added_atoms": [{"atoms": "1 Cl, bonded to 1 Ge", "height_over_those_Å": 1.81, "Bader_charge_e": -0.58, "Löwdin_charge_e": -0.28, "Cl–Ge": {"length_Å": 2.208, "ICOHP_eV": -5.71, "ICOBI": 0.81}}, {"atoms": "1 H, bonded to 1 Ge", "height_over_those_Å": 1.23, "Bader_charge_e": -0.33, "Löwdin_charge_e": -0.05, "H–Ge": {"length_Å": 1.535, "ICOHP_eV": -6.08, "ICOBI": 0.9}}], "lowest_and_highest_added_atom_over_the_starting_top_Å": [-2.12, 0.45], "mean_distance_to_the_nearest_like_added_atom_Å": {"H": 11.31, "Cl": 11.31}, "the_surface's_atoms": [{"atoms": "1 Ge, bonded to 1 Cl of the added atoms", "rise_Å": -0.1, "Bader_charge_e": [0.31, 0.43], "change_of_Löwdin_charge_e": 0.22, "back_bonds_an_atom": {"before": 3.0, "kept": 3.0}, "kept_back_bonds": {"to": "Ge", "length_Å": [2.433, 2.431], "ICOHP_eV": [-5.32, -5.35], "ICOBI": [0.921, 0.891]}}, {"atoms": "1 Ge, bonded to 1 H of the added atoms", "rise_Å": -0.11, "Bader_charge_e": [0.0, 0.29], "change_of_Löwdin_charge_e": 0.07, "back_bonds_an_atom": {"before": 4.0, "kept": 3.0, "broken": 1.0}, "kept_back_bonds": {"to": "Ge", "length_Å": [2.447, 2.43], "ICOHP_eV": [-5.26, -5.36], "ICOBI": [0.892, 0.907]}}], "broken_back_bonds_in_the_cell": 1}, "levels_eV": {"about": "The edges are the highest filled and lowest empty levels on the mesh, from the vacuum over the top face. The whole slab's are often states of its untreated back, so the upper half's take only levels with a third or more of their weight above about the starting slab's middle, and can jump by 1 eV or more as a level crosses that share. They are a thin slab's, which may be surface states, and aren't the bulk's ionisation energy or electron affinity.", "edges": {"r²SCAN+rVV10": {"before": {"whole_slab": [-4.43, -3.41], "upper_half": [-4.43, -3.41]}, "after": {"whole_slab": [-4.71, -3.67], "upper_half": [-4.71, -3.67]}}, "HSE06": {"before": {"whole_slab": [-4.59, -3.19], "upper_half": [-4.59, -3.19]}, "after": {"whole_slab": [-4.88, -3.45], "upper_half": [-4.88, -3.45]}}}, "rise_of_the_vacuum_level_over_the_held_atoms'_potential": {"r²SCAN+rVV10": 0.26, "RPBE": 0.25, "rev-vdW-DF2": 0.25, "HSE06": 0.26}}, "other_structures": {"others_that_r²SCAN+rVV10_relaxed_to_within_0.01_to_0.2_eV_a_cell": 3}, "structure": {"about": "Relaxed in r²SCAN+rVV10, in Cartesian Å, and without its 48 deepest atoms.", "cell": [[12.0, 0.0, 0.0], [0.0, 11.313, 0.0], [0.0, 0.0, 30.0]], "added": ["Cl 4.00 4.01 12.89", "H 4.00 9.03 10.33"], "others": ["H 4.00 6.98 13.82", "H 4.00 9.14 12.62", "H 11.99 3.67 12.46", "H 8.01 3.67 12.46", "H 10.00 0.54 12.44", "H 10.00 6.23 12.44", "H 0.01 9.40 12.43", "H 7.99 9.40 12.43", "H 2.01 0.51 12.42", "H 5.99 0.51 12.42", "Ge 4.00 7.62 12.42", "H 1.36 5.83 12.33", "H 6.65 5.83 12.33", "Ge 1.91 6.90 11.36", "Ge 6.09 6.90 11.36", "Ge 0.04 8.48 11.20", "Ge 7.96 8.48 11.20", "Ge 10.00 7.13 11.19", "Ge 11.99 2.81 11.18", "Ge 8.01 2.81 11.18", "Ge 10.00 1.42 11.18", "Ge 6.03 1.41 11.17", "Ge 1.97 1.41 11.17", "Ge 4.00 2.74 11.09", "Ge 2.01 5.68 9.24", "Ge 5.99 5.68 9.24", "Ge 10.00 5.67 9.23", "Ge 0.01 4.26 9.22", "Ge 7.99 4.26 9.22", "Ge 10.00 11.29 9.22", "Ge 0.01 9.88 9.21", "Ge 7.99 9.88 9.21", "Ge 1.99 0.00 9.18", "Ge 6.01 0.00 9.18", "Ge 4.00 4.26 9.18", "Ge 4.00 9.95 9.10"]}, "beyond_DFT": {"method": "The RPA is exact exchange and the random-phase approximation's correlation on PBEsol's orbitals, in our DFT code, as single points without spin on the r²SCAN+rVV10 structures, and rSE adds renormalised single excitations. The slabs have one shifted k-point, or 2×2 where that needed a large correction, and 10 Å or more of vacuum, and the response a cutoff of 200 eV, with our DFT code's own corrections for the mesh and that cutoff. A 2×2 mesh moved three such energies by at most 2%, and six with large corrections by 1 to 22% (about 0.02 eV at most). 400 eV moved three on Si(100) by about 1%. These values haven't been checked against measurements.", "k_mesh": "2×2", "reaction": "HCl(g) → HCl(surface, split or whole)", "mean_from_the_starting_surface_eV": {"RPA": 0.02, "RPA+rSE": -0.21}}, "run_times": ["r²SCAN+rVV10 relaxation of the starting surface in our DFT code, with other functionals' single points (84 atoms): 1,181 s on 16 vCPUs (AMD EPYC).", "r²SCAN+rVV10 relaxations of a gas in our DFT code, with other functionals' single points, 3 runs (2 atoms): 291 to 582 s each on 8 vCPUs (AMD EPYC).", "relaxations with the treatment undone, on the learned potential PET-MAD-S (1.6): 28 s on 16 vCPUs (AMD EPYC 9755).", "r²SCAN+rVV10 relaxations of the surfaces that products leave behind, in our DFT code, with other functionals' single points, 3 runs (82 to 84 atoms): 1,580 to 9,955 s each on 16 vCPUs (AMD EPYC, AMD EPYC 9755, Intel Xeon 6975P-C).", "HSE06 single points in our DFT code, from r²SCAN+rVV10's states, 3 runs (84 to 86 atoms): 69 to 115 s each on one H100.", "a look for atoms to remove, on the learned potential PET-MAD-S (1.6): 17 s on 16 vCPUs (Intel Xeon).", "basin hopping on the learned potentials PET-MAD-XS and PET-MAD-S (1.6), 2 runs (86 atoms): 745 to 1,021 s each on 16 vCPUs (AMD EPYC, Intel Xeon).", "r²SCAN+rVV10 relaxations of a coverage's candidates in our DFT code, with other functionals' single points (86 atoms): 4,248 s on 16 vCPUs (Intel Xeon 6975P-C).", "relaxations with a learned potential, and not DFT, 2 runs (86 atoms): 1 s each on one shared H100.", "the RPA on PBEsol's orbitals, in our DFT code, 5 runs (2 to 86 atoms): 12 to 337 s each on one H100."]}